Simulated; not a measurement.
{"formula": "CaPd3Ga2", "space_group": "P6/mmm", "property": "relaxed structure and formation energy", "method": {"name": "r²SCAN", "program": "dft", "known_error": "On alloys and other crystals with few anions or none in our tests, it missed measured formation enthalpies by 0.05 eV per atom and volumes by 1.5% on average. Its competing phases and elements may have used any of our builds. Put on one zero, their energies agreed within 0.13 meV per atom in nine of ten, but about one magnetic run in fifty ended in another state."}, "notes": ["A learned potential took the relaxation's first steps, and DFT finished it. No distortion of lower symmetry was looked for, except any that an order of spins or orbitals brings, so the crystal may be unstable against one.", "The hull is built from a list of measured and predicted phases of these elements, in the same method. Most of those were relaxed by a learned potential and then loosely by DFT, which in a few left the potential's cell as it was.", "In our tests the cohesive energies of 22 transition metals missed by 0.4 eV per atom on average, and a compound carries its elements' errors in proportion.", "The states at the Fermi level are averaged over about 0.1 eV.", "The formation energy is relative to fcc Ca, fcc Pd (ferromagnetic in r²SCAN, unlike the real metal; the moments lower that metal by about 10 meV per Pd atom) and α-Ga."], "values": {"formation_energy_eV_per_atom": -0.806, "energy_above_hull_meV_per_atom": 11, "cohesive_energy_eV_per_atom": 4.15, "band_gap_eV": 0.0, "states_at_fermi_level_per_eV_per_atom": 0.21, "unenhanced_sommerfeld_coefficient_mJ_per_K2_per_mol_of_atoms": 0.48, "density_g_per_cm3": 7.76, "volume_Å3_per_atom": 17.78, "magnetic_order": "none", "dimensions_of_bonding": 3, "is_polar": false, "nearest_neighbours_Å": {"Pd–Ga": 2.54, "Ca–Ga": 3.23}, "neighbours": {"Ca": "6 Ga at 3.23 Å, 12 Pd at 3.42 Å and 2 Ca at 3.93 Å", "Pd": "4 Ga at 2.54 Å, 4 Pd at 2.80 Å and 4 Ca at 3.42 Å", "Ga": "6 Pd at 2.54 Å, 3 Ca at 3.23 Å and 3 Ga at 3.23 Å"}, "lowest_mixture_of_other_formulas": [{"formula": "CaPd6Ga4", "space_group": "P-6m2", "share_of_atoms": 0.5, "formation_energy_eV_per_atom": -0.76, "structure_is_from": "Alexandria"}, {"formula": "Ca2Pd4Ga3", "space_group": "Cmce", "share_of_atoms": 0.409, "formation_energy_eV_per_atom": -0.797, "structure_is_from": "OQMD"}, {"formula": "Ca2Pd3Ga", "space_group": "R-3m", "share_of_atoms": 0.091, "formation_energy_eV_per_atom": -0.809, "structure_is_from": "Alexandria"}], "energy_above_that_mixture_meV_per_atom": -27}, "structure": {"cell": {"a": 5.6, "c": 3.929}, "sites": [["Ca", "1a", 0, 0, 0], ["Pd", "3g", 0.5, 0, 0.5], ["Ga", "2c", "1/3", "2/3", 0]], "relaxed_in": "r²SCAN", "before_relaxation": {"source": "a calculated one from the Open Quantum Materials Database", "space_group": "P6/mmm", "cell": {"a": 5.639, "c": 3.981}, "sites": [["Ca", "1a", 0, 0, 0], ["Pd", "3g", 0.5, 0, 0.5], ["Ga", "2c", "1/3", "2/3", 0]]}}, "notes_on_the_results": {"notes": ["The crystal lies 11 meV per atom above another structure of this formula, one from our own calculations in space group Imma. That structure has a formation energy of −0.818 eV per atom and 17.7 Å³ per atom, and is listed with 12 atoms in its primitive cell. On its own mesh of k-points, that structure's gap is zero in r²SCAN.", "The relaxed crystal is itself among the listed phases, one from OQMD.", "No lower state came from starting with parallel spins."]}, "run_times": {"relaxation_and_ground_state": ["The learned potential PET-MAD, first guess at the structure, which DFT may not use (6 atoms): 13 s on 4 vCPUs (AMD EPYC).", "r²SCAN single point, 5 runs (6 atoms): from 8 s (96 k-points, spin-polarised) to 13 s (1,053 k-points) on 4 vCPUs (AMD EPYC), summing to 49 s.", "r²SCAN relaxation (6 atoms, 490 k-points, 6 steps): 14 s on 4 vCPUs (AMD EPYC).", "r²SCAN relaxation (6 atoms, 1,053 k-points, 4 steps): 8 s on 16 vCPUs (AMD EPYC).", "r²SCAN single point with band energies (6 atoms, 490 k-points, bands at 185 k-points): 14 s on 4 vCPUs (AMD EPYC).", "Together these used 8.1 vCPU-minutes."]}}